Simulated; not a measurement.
{"formula": "LaAs5", "space_group": "P2_1/m", "property": "band gap under pressure", "method": {"name": "r²SCAN, from cells of slightly less and more volume with the shape and atoms relaxed, at 0 K", "program": "dft", "known_error": "In our tests of r²SCAN on nine mostly stiff crystals without moments, the gap's dE/d ln V was on average 1.0 eV from the measured one and its dE/dP 7 meV per GPa, though a soft crystal's error per GPa can be many times that."}, "caution": "Some of these results are doubtful; see the notes after them.", "values": {"gap_slope_with_pressure_meV_per_GPa": 0.4, "gap_slope_with_log_volume_eV": -0.02, "least_direct_gap_slope_with_log_volume_eV": null, "hydrostatic_bulk_modulus_GPa": 48.7}, "structure": {"cell": {"a": 4.908, "b": 10.414, "c": 6.022, "beta": 108.11}, "sites": [["La", "2e", 0.1354, 0.25, 0.4166], ["As", "2e", 0.2571, 0.25, 0.9398], ["As", "4f", 0.2789, 0.5561, 0.3909], ["As", "4f", 0.3579, 0.5937, 0.0138]], "relaxed_in": "r²SCAN", "starting_structure": "a calculated one, made by putting other elements into a structure from the Materials Project or the Crystallography Open Database and relaxing it with the learned potential PET-OMat"}, "ground_state": {"method": "r²SCAN", "program": "dft", "energy_above_hull_meV_per_atom": 27, "band_gap_eV": 0.06, "magnetic_order": "none"}, "notes_on_the_results": {"notes": ["With 1% less and more volume (steps of 0.01 in ln V), and the shape and atoms relaxed, the pressure changes by +0.50 and −0.47 GPa, which is a bulk modulus of 48.7 GPa. Each 1% of volume changes a by 0.48%, b by 0.19% and c by 0.23%, and the angles too.", "The r²SCAN gap changes by +2 meV when squeezed and by +1 meV when stretched, so dE/d ln V is −0.02 eV and dE/dP is 0.4 meV per GPa. The two sides differ, so that slope is rough.", "The least direct gap changes by +18 meV when squeezed and by −14 meV when stretched. Those make no single slope. The squeezed side alone gives a dE/d ln V of −1.84 eV and the stretched side −1.42, and neither counts as a result.", "A slope of under 1 eV in the volume is within the method's error, so even its sign is unsure.", "The remaining notes are on the crystal's structure and ground state.", "In r²SCAN, a gap as narrow as this crystal's is often half the real one, or less."]}, "run_times": {"this_property": ["r²SCAN relaxation in a fixed cell, 9 runs (12 atoms, 126 k-points): from 10 s (1 step) to 38 s (4 steps) on 16 vCPUs (Intel Xeon), summing to 4.0 min.", "r²SCAN single point with band energies, 3 runs (12 atoms, 90 k-points): from 20 s to 38 s (both of those: bands at 167 k-points) on 16 vCPUs (Intel Xeon), summing to 80 s.", "Together these used 86 vCPU-minutes."]}}